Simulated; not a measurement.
{"formula": "RhSb2", "space_group": "Pnnm", "property": "Bader charges", "method": {"name": "r²SCAN, with Bader's analysis of the density", "program": "our DFT code", "known_error": "In our tests on over 100 crystals, our DFT code's and VASP's mean charges of an element differed by 0.01 e in the median, and by about 0.3 e at most, in perchlorates, where our DFT code's match a calculation with all the electrons."}, "notes": ["A Bader charge is not an oxidation state: in a salt it's usually smaller, and in an alloy it also counts how the atoms share the space.", "Our own script averages the atoms' charges, and gives any maximum of the density on a bond between two like atoms of a non-metal or metalloid to those atoms.", "Electrons between the atoms, as in an electride, count as an atom's unless the density has a maximum there.", "The values leave out spin–orbit coupling.", "The remaining notes are on the crystal's structure and ground state.", "A measured crystal that otherwise matches it is reported with a distortion to a lower symmetry, which the calculated one lacks."], "values": {"mean_charges_e": {"Rh": -0.58, "Sb": 0.29}, "mean_basin_volumes_Å3": {"Rh": 19.0, "Sb": 23.9}}, "structure": {"cell": {"a": 5.727, "b": 6.615, "c": 3.524}, "sites": [["Rh", "2a", 0, 0, 0], ["Sb", "4g", 0.1937, 0.3621, 0]], "relaxed_in": "r²SCAN", "starting_structure": "a calculated one from the Alexandria database"}, "ground_state": {"method": "r²SCAN", "program": "our DFT code", "energy_above_hull_meV_per_atom": 20, "magnetic_order": "none"}, "notes_on_the_results": {"notes": ["The remaining notes are on the crystal's structure and ground state.", "The crystal lies 20 meV per atom above another structure of this formula, a measured one (COD 1540266) in space group P2_1/c."]}, "run_times": {"this_property": ["Our DFT code, r²SCAN single point with Bader charges (6 atoms, 660 k-points): 30 s on 4 vCPUs (AMD EPYC)."]}}